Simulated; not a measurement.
{"formula": "Y2Zn17", "space_group": "R-3m", "property": "Bader charges", "method": {"name": "r²SCAN, with Bader's analysis of the density", "program": "our DFT code", "known_error": "In our tests on over 100 crystals, our DFT code's and VASP's mean charges of an element differed by 0.01 e in the median, and by about 0.3 e at most, in perchlorates, where our DFT code's match a calculation with all the electrons."}, "notes": ["Sites are numbered by element in the order of the structure's list, and are given only where an element's atoms differ by 0.05 e or more.", "A Bader charge is not an oxidation state: in a salt it's usually smaller, and in an alloy it also counts how the atoms share the space.", "Our own script averages the atoms' charges, and gives any maximum of the density on a bond between two like atoms of a non-metal or metalloid to those atoms.", "Electrons between the atoms, as in an electride, count as an atom's unless the density has a maximum there."], "structure": {"cell": {"a": 8.854, "c": 12.968}, "sites": [["Y", "6c", 0, 0, 0.3355], ["Zn", "6c", 0, 0, 0.0992], ["Zn", "9d", 0.5, 0, 0.5], ["Zn", "18f", 0.2955, 0, 0], ["Zn", "18h", 0.1626, 0.8374, 0.4866]], "relaxed_in": "r²SCAN", "starting_structure": "a measured one from the Crystallography Open Database"}, "values": {"mean_charges_e": {"Y": 1.62, "Zn": -0.19}, "charges_of_unlike_sites_e": {"Zn1": -0.14, "Zn2": -0.14, "Zn3": -0.2, "Zn4": -0.23}, "mean_basin_volumes_Å3": {"Y": 16.4, "Zn": 15.3}}, "ground_state": {"method": "r²SCAN", "program": "our DFT code", "energy_above_hull_meV_per_atom": 0, "magnetic_order": "none"}, "run_times": {"this_property": ["Our DFT code, r²SCAN single point with Bader charges (19 atoms, 400 k-points): 21 s on 16 vCPUs (AMD EPYC)."]}}